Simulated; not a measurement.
{"film": "porous organosilicate glass (SiCOH) with two methyl groups to three Si", "guest": "Fe", "charge": "+1", "method": "Plane-wave PAW DFT in our DFT code, at Γ, in fixed periodic cells with one added atom of the guest. Many starts were proposed by a learned potential, and r²SCAN found every structure here, with a cutoff of 330 eV, coarse grids and a held total spin. Energies are single points at those structures, with a free spin and the program's search for lower electronic states, in r²SCAN, r²SCAN+rVV10 and PBEsol at 570 eV, and in HSE06 and DD-PBE0 at 510 eV. (The cutoffs are smooth, and the program's warnings quote their upper ends, 10% higher.) Another method may prefer another site, spin or path than r²SCAN's. DD-PBE0 is PBE0 with 1/ε∞ of exact exchange, here 0.54. A full shell with a wide gap was tested for a magnetic state only in r²SCAN. There is no spin–orbit coupling, and no thermal or zero-point term. A cell's highest filled and lowest empty Kohn–Sham levels are given where they lie at the guest, shifted for its images, which can put them outside the gap.", "cells": "The film is modelled by 5 periodic cells, with no surface, which were chosen from 12 for a low energy and a wide gap. Each was built from chosen groups, with no dangling bond, by Wooten, Winer and Weaire's bond switching on our own rough springs, at a chosen 1.12 g/cm³ and around a pore about 1 nm wide, so its chemistry is assumed, and a deposited film has more defects. The learned potential PET-MAD-S 1.6 then relaxed each, with or without a brief anneal, and kept whichever of 50 or more local disturbances lowered it, and r²SCAN+rVV10 relaxed it to zero stress. This record uses 3 of them.", "check_against_measurements": "This film and charge haven't been checked. In the method's main check, which it missed, singly charged ions' barriers in SiO₂ and As₂Se₃ were about a quarter too low. Six looser comparisons were from 56% too low to 31% too high, and four disputed or doubtful measurements were missed by factors of 2 to 9.", "known_errors": "Cells' barriers scatter by a median 21% of their mean. A missed chain leaves a barrier too high, and a missed site too low. Searched twice as hard from another seed, 11 barriers under 2.8 eV moved by a mean of 7% (37% at worst). Higher ones are usually too high: 11 moved by a mean of 12% (39% at worst), mostly downwards. The RPA, at r²SCAN's structures, differed from 113 full shells' barriers by a mean of 4%, and VASP's r²SCAN from 14 barriers by 1%. In cells four times as large, 9 barriers at charge +1 moved by a mean of 1.4%, and 3 other saddles weren't found again. Real films have rarer and deeper traps, and other defects, than a few small cells do.", "film_alone": {"atoms_in_a_cell": {"Si": 27, "C": 18, "O": 45, "H": 54}, "density_g_per_cm3": 1.29, "r²SCAN_permittivity_at_Γ_as_a_median_of_three_cells": {"static": 2.59, "optical": 1.85}, "gap_at_Γ_eV": {"r²SCAN": 6.39, "r²SCAN+rVV10": 6.26, "PBEsol": 5.65, "HSE06": 7.02, "DD-PBE0": 10.24}}, "definitions": "A cell's barrier is the highest top on the lowest chain of hops found that takes the guest from its lowest site to a site at least 10 Å away, and counts from the lowest site. The search, in r²SCAN, pulled the guest from the low sites in many directions, ran elastic bands between some of them, converged the saddles that mattered, and relaxed to both sides of each. The other methods were run only at the first site and r²SCAN's one or two highest tops, so they can miss their own highest. It's that atom's own barrier, with no field and no other defect. The charge is the whole cell's, and the barrier has no correction for its images. The film's strain energy is that of its atoms as they stand, with the guest taken away, over the untouched film. Its lasting change compares the last site with the first, each emptied and relaxed. Two of the film's atoms count as bonded up to 0.33 Å over their covalent radii's sum, unless both are Si, Ge, B or P and they share two or more N, O or C neighbours. A bond is listed as broken or made only if their distance also changes by over 0.5 Å, and a metal's contacts with metals, Si or Ge aren't listed.", "this_charge's_mean_energy_over_the_stablest_at_mid-gap_eV": {"r²SCAN": 0.0, "HSE06": 0.0}, "mean_barrier_eV": {"r²SCAN": 0.89, "r²SCAN+rVV10": 0.94, "PBEsol": 0.85, "HSE06": 0.77, "DD-PBE0": 0.83}, "methods_spread_percent_of_r²SCAN's": 19, "methods_agree_on_the_cells'_order": true, "rates": {"about": "log₁₀ of the rate a second of such a move, from each method's mean barrier, with an assumed prefactor of 10¹³ a second, no field, and the film and the charge unchanged. An error of 0.2 eV is 1.5 powers of ten at 400 °C.", "100 °C": {"r²SCAN": 1.0, "r²SCAN+rVV10": 0.3, "PBEsol": 1.5, "HSE06": 2.6, "DD-PBE0": 1.8, "r²SCAN's_slowest_and_fastest_cells": [-0.7, 2.5]}, "400 °C": {"r²SCAN": 6.3, "r²SCAN+rVV10": 6.0, "PBEsol": 6.6, "HSE06": 7.2, "DD-PBE0": 6.8, "r²SCAN's_slowest_and_fastest_cells": [5.4, 7.2]}}, "by_cell": {"cell 1": {"search": "180 pulls and 9 bands met 110 sites and 8 converged saddles, in 7,685 force calls, of which the last 4,044 gained little or nothing.", "barrier_eV": {"r²SCAN": 0.88, "r²SCAN+rVV10": 0.92, "PBEsol": 0.84, "HSE06": 0.77, "DD-PBE0": 0.83}, "r²SCAN": {"lowest_site": {"film's_bonds_changed": "none", "neighbours_Å": "O 1.93, O 1.94", "guest's_Bader_charge_e": 0.81, "cell's_moment_μB": 3.0, "guest's_Hirshfeld_moment_μB": 2.94, "highest_filled_level": {"over_the_film's_valence_edge_eV": 2.11, "share_on_the_guest": 0.81}, "lowest_empty_level": {"over_the_film's_valence_edge_eV": 4.16, "share_on_the_guest": 0.88}, "film's_strain_energy_eV": 0.73, "atoms_within_3.6_Å_of_the_guest_xyz": "O 0.32 0.94 -1.66; O -0.24 -1.18 1.52; O 1.08 -2.61 -0.22; H 2.60 1.23 0.53; H -2.54 -0.42 -1.51; Si -0.64 0.29 -2.91; Si 0.40 -2.71 1.23; Si 1.62 2.03 -1.60; Si -1.15 -0.69 2.88; C 2.92 1.32 -0.50; O -0.58 0.78 3.21; H 3.23 0.34 -0.85; C -2.39 0.25 -2.36; O -0.05 -1.18 -3.20"}, "highest_top": {"distance_from_the_lowest_site_Å": 5.3, "film's_bonds_changed_since_then": "none", "neighbours_Å": "O 2.08, O 2.10, O 2.47", "guest's_Bader_charge_e": 0.84, "cell's_moment_μB": 3.0, "guest's_Hirshfeld_moment_μB": 2.9, "highest_filled_level": {"over_the_film's_valence_edge_eV": 2.78, "share_on_the_guest": 0.9}, "lowest_empty_level": {"over_the_film's_valence_edge_eV": 3.56, "share_on_the_guest": 0.52}, "film's_strain_energy_eV": 0.56, "atoms_within_3.6_Å_of_the_guest_xyz": "O -0.14 -1.96 0.69; O 1.40 0.92 1.27; O 2.21 -1.10 -0.06; H 0.09 0.46 -2.51; Si 1.35 -2.47 0.19; Si 2.81 0.19 0.76; O -2.22 -1.14 1.87; H -1.39 2.03 2.04; Si 1.02 2.47 1.75; Si -1.10 -2.30 2.03; C 0.72 -0.01 -3.29; O 0.95 3.26 0.34; H 1.75 -0.03 -2.93; H 0.38 -1.04 -3.42"}, "hops": [{"top_eV": 0.3, "neighbours_at_the_top_Å": "H 1.97, O 2.19, O 2.23, O 2.23", "next_site_eV": 0.09, "neighbours_there_Å": "H 1.83, O 2.06, O 2.09, O 2.26", "guest_moves_Å": 2.8, "film's_largest_move_Å": 0.8, "lesser_sites_passed": 1}, {"top_eV": 0.34, "top_is": "the highest point of a pull or a band, as no saddle converged", "neighbours_at_the_top_Å": "O 1.93, O 1.94", "next_site_eV": 0.22, "neighbours_there_Å": "H 1.89, O 2.08, O 2.13, O 2.22", "guest_moves_Å": 2.0, "film's_largest_move_Å": 1.3, "lesser_sites_passed": 3}, {"top_eV": 0.88, "neighbours_at_the_top_Å": "O 2.08, O 2.10, O 2.47", "next_site_eV": 0.61, "neighbours_there_Å": "H 2.00, H 2.02, O 2.16, O 2.30, O 2.52", "guest_moves_Å": 2.5, "film's_largest_move_Å": 1.1}, {"top_eV": 0.87, "neighbours_at_the_top_Å": "H 2.03, H 2.03, C 2.09, O 2.13, H 2.19, O 2.37", "next_site_eV": 0.19, "neighbours_there_Å": "H 1.85, H 1.92, O 2.03, O 2.32, O 2.57", "guest_moves_Å": 3.6, "film's_largest_move_Å": 1.1, "lesser_sites_passed": 2}, {"top_eV": 0.53, "top_is": "the highest point of a pull or a band, as no saddle converged", "neighbours_at_the_top_Å": "H 2.06, O 2.09, O 2.15", "next_site_eV": 0.27, "neighbours_there_Å": "H 1.80, O 2.17, O 2.28, O 2.40, O 2.51", "guest_moves_Å": 2.4, "film's_largest_move_Å": 0.9}], "film's_bonds_changed_at_the_end": "none", "lasting_change_in_the_film_eV": 0.0}}, "cell 2": {"search": "275 pulls and 8 bands met 158 sites and 22 converged saddles, in 12,549 force calls, of which the last 4,451 gained little or nothing.", "barrier_eV": {"r²SCAN": 1.01, "r²SCAN+rVV10": 1.11, "PBEsol": 0.91, "HSE06": 0.83, "DD-PBE0": 0.89}, "r²SCAN": {"lowest_site": {"film's_bonds_changed": "none", "neighbours_Å": "O 2.03, O 2.11, O 2.21", "guest's_Bader_charge_e": 0.84, "cell's_moment_μB": 3.0, "guest's_Hirshfeld_moment_μB": 2.9, "highest_filled_level": {"over_the_film's_valence_edge_eV": 2.84, "share_on_the_guest": 0.83}, "lowest_empty_level": {"over_the_film's_valence_edge_eV": 4.85, "share_on_the_guest": 0.62}, "film's_strain_energy_eV": 0.6, "atoms_within_3.6_Å_of_the_guest_xyz": "O 0.12 1.78 -0.97; O -0.94 -1.84 0.43; O 1.64 -0.78 1.25; O 1.25 -2.22 -0.86; O -2.29 1.01 -1.50; Si -0.26 -2.82 -0.72; H 0.35 -0.05 -2.90; Si -1.47 2.35 -1.07; Si 2.40 -1.82 0.22; H -0.08 1.33 2.75; H -2.19 0.37 2.14; O 2.57 1.03 -1.58; Si 1.63 2.34 -1.45; Si -2.32 -1.96 1.38; Si 1.60 -0.47 2.89; O -1.85 2.77 0.43; C 0.93 1.22 3.13; C -2.33 -0.61 2.61"}, "highest_top": {"distance_from_the_lowest_site_Å": 11.9, "film's_bonds_changed_since_then": "none", "neighbours_Å": "H 1.77, O 2.11, O 2.28", "guest's_Bader_charge_e": 0.85, "cell's_moment_μB": 3.0, "guest's_Hirshfeld_moment_μB": 2.88, "highest_filled_level": {"over_the_film's_valence_edge_eV": 1.95, "share_on_the_guest": 0.89}, "lowest_empty_level": {"over_the_film's_valence_edge_eV": 3.59, "share_on_the_guest": 0.36}, "film's_strain_energy_eV": 0.68, "atoms_within_3.6_Å_of_the_guest_xyz": "H 1.67 0.52 -0.27; O -1.65 1.12 0.68; O -1.08 0.91 -1.78; C 1.65 1.27 -1.15; H -0.70 -1.76 -1.49; H -0.72 -1.20 2.22; H 0.99 -0.72 2.45; Si -2.38 1.23 -0.83; Si 0.36 1.27 -2.50; H 1.06 -2.15 -1.60; H 1.77 2.25 -0.69; C 0.09 -2.23 -2.10; C 0.24 -1.49 2.67; H 2.60 1.01 -1.62; Si -1.45 2.28 1.88; H 0.92 2.82 1.49; H 0.56 -2.44 2.25; O -3.36 -0.03 -1.00"}, "hops": [{"top_eV": 0.42, "neighbours_at_the_top_Å": "H 1.98, O 2.10, H 2.11, O 2.16", "next_site_eV": 0.24, "neighbours_there_Å": "O 2.08, O 2.17, O 2.22", "guest_moves_Å": 4.2, "film's_largest_move_Å": 1.4, "lesser_sites_passed": 5}, {"top_eV": 0.73, "neighbours_at_the_top_Å": "H 1.86, H 1.95, O 2.06", "next_site_eV": 0.45, "neighbours_there_Å": "H 1.90, O 2.10, O 2.18, O 2.19", "guest_moves_Å": 2.6, "film's_largest_move_Å": 2.4, "lesser_sites_passed": 5}, {"top_eV": 0.74, "top_is": "the highest point of a pull or a band, as no saddle converged", "neighbours_at_the_top_Å": "H 1.83, O 2.03, H 2.17, O 2.29", "next_site_eV": 0.56, "neighbours_there_Å": "H 1.92, H 1.99, O 2.13, H 2.16, O 2.16", "guest_moves_Å": 1.0, "film's_largest_move_Å": 1.0, "lesser_sites_passed": 1}, {"top_eV": 0.86, "neighbours_at_the_top_Å": "H 1.85, H 1.86, H 2.08, O 2.14, O 2.28", "next_site_eV": 0.74, "neighbours_there_Å": "H 1.79, H 1.91, H 1.94, O 2.29, O 2.32", "guest_moves_Å": 1.0, "film's_largest_move_Å": 2.2}, {"top_eV": 0.91, "neighbours_at_the_top_Å": "H 1.76, O 2.07, H 2.12, H 2.13, O 2.37", "next_site_eV": 0.52, "neighbours_there_Å": "H 1.73, O 2.16, O 2.19, O 2.32, O 2.40, Si 2.65", "guest_moves_Å": 2.4, "film's_largest_move_Å": 2.1, "lesser_sites_passed": 2}, {"top_eV": 1.01, "neighbours_at_the_top_Å": "H 1.77, O 2.11, O 2.28", "next_site_eV": 0.89, "neighbours_there_Å": "H 1.82, H 1.99, O 2.17, O 2.19, H 2.22", "guest_moves_Å": 3.3, "film's_largest_move_Å": 2.1, "lesser_sites_passed": 2}], "film's_bonds_changed_at_the_end": "none", "lasting_change_in_the_film_eV": 0.0}}, "cell 3": {"search": "124 pulls and 5 bands met 104 sites and 15 converged saddles, in 6,732 force calls, of which the last 4,124 gained little or nothing.", "barrier_eV": {"r²SCAN": 0.77, "r²SCAN+rVV10": 0.8, "PBEsol": 0.8, "HSE06": 0.72, "DD-PBE0": 0.77}, "r²SCAN": {"lowest_site": {"film's_bonds_changed": "none", "neighbours_Å": "O 1.99, O 2.07, O 2.18", "guest's_Bader_charge_e": 0.82, "cell's_moment_μB": 3.0, "guest's_Hirshfeld_moment_μB": 2.89, "highest_filled_level": {"over_the_film's_valence_edge_eV": 2.73, "share_on_the_guest": 0.87}, "lowest_empty_level": {"over_the_film's_valence_edge_eV": 4.75, "share_on_the_guest": 0.35}, "film's_strain_energy_eV": 0.8, "atoms_within_3.6_Å_of_the_guest_xyz": "O -1.26 -0.30 1.51; O 1.47 -0.38 -1.40; O -0.95 -0.52 -1.89; Si 0.47 -1.05 -2.55; O 2.36 -1.68 0.69; O 0.01 1.75 2.44; Si 2.86 -0.79 -0.56; Si -2.47 -1.40 1.07; Si -1.11 0.67 2.85; O -3.03 -0.86 -0.34; Si -2.61 -0.55 -1.88; H 2.95 1.39 0.55; O -1.74 -2.82 0.86"}, "highest_top": {"distance_from_the_lowest_site_Å": 6.4, "film's_bonds_changed_since_then": "none", "neighbours_Å": "H 2.10, O 2.12", "guest's_Bader_charge_e": 0.81, "cell's_moment_μB": 3.0, "guest's_Hirshfeld_moment_μB": 2.92, "highest_filled_level": {"over_the_film's_valence_edge_eV": 2.28, "share_on_the_guest": 0.88}, "lowest_empty_level": {"over_the_film's_valence_edge_eV": 3.84, "share_on_the_guest": 0.39}, "film's_strain_energy_eV": 0.68, "atoms_within_3.6_Å_of_the_guest_xyz": "H 0.19 -1.50 -1.47; O -1.95 0.68 0.49; H -0.56 0.03 -2.17; H 1.15 -0.98 1.69; C 0.25 -0.71 -2.24; H 2.37 -0.17 0.62; C 1.95 -0.22 1.63; H 1.23 -0.23 -2.25; H 1.58 0.76 1.96; Si -3.07 0.15 -0.64; O -2.84 -1.44 -0.70; Si -2.26 1.73 1.78; H 0.25 -3.44 -0.18; O -2.72 0.84 -2.04; H 3.10 0.88 -1.58"}, "hops": [{"top_eV": 0.73, "top_is": "the highest point of a pull or a band, as no saddle converged", "neighbours_at_the_top_Å": "H 1.81, O 2.08, H 2.18, O 2.51, O 2.55", "next_site_eV": 0.48, "neighbours_there_Å": "H 1.87, H 2.09, O 2.21, O 2.24, O 2.40", "guest_moves_Å": 4.8, "film's_largest_move_Å": 2.8, "lesser_sites_passed": 2}, {"top_eV": 0.77, "neighbours_at_the_top_Å": "H 2.10, O 2.12", "next_site_eV": 0.41, "neighbours_there_Å": "H 1.95, H 2.00, O 2.17, O 2.22", "guest_moves_Å": 3.1, "film's_largest_move_Å": 1.0, "lesser_sites_passed": 2}, {"top_eV": 0.56, "top_is": "the highest point of a pull or a band, as no saddle converged", "neighbours_at_the_top_Å": "H 1.82, H 1.89, O 2.10, O 2.18", "next_site_eV": 0.34, "neighbours_there_Å": "H 1.81, O 2.05, H 2.13, O 2.37, O 2.40", "guest_moves_Å": 2.2, "film's_largest_move_Å": 1.5, "lesser_sites_passed": 2}, {"top_eV": 0.46, "top_is": "the highest point of a pull or a band, as no saddle converged", "neighbours_at_the_top_Å": "H 1.81, H 1.90, O 2.08, O 2.22", "next_site_eV": 0.39, "neighbours_there_Å": "H 1.89, H 1.90, O 2.12, O 2.22, O 2.34", "guest_moves_Å": 0.6, "film's_largest_move_Å": 1.5, "lesser_sites_passed": 1}], "film's_bonds_changed_at_the_end": "none", "lasting_change_in_the_film_eV": -0.15}}}, "doubts": ["Some of these results are doubtful; see the notes after them."], "notes_on_the_results": {"doubts": ["At the highest top in cell 1, the state in DD-PBE0 has a moment of about 5 μB, but the structure was found with 3."]}, "run_times": ["further relaxations at one charge, in r²SCAN at the searches' cutoff, in our DFT code, 3 runs (145 atoms): 255 to 277 s each on one H100.", "a stretch of the search for hops, in r²SCAN at the searches' cutoff, in our DFT code, 4 runs (145 atoms): 1,613 to 4,220 s each on one H100.", "single points in r²SCAN, with the search for lower states, in our DFT code, 10 runs (144 to 145 atoms): 74 to 1,519 s each on 8 vCPUs (AMD EPYC 9755).", "single points in r²SCAN, then r²SCAN+rVV10, then PBEsol, with the search for lower states, in our DFT code, 9 runs (145 atoms): 282 to 549 s each on 8 vCPUs (AMD EPYC 9755).", "single points in HSE06, then DD-PBE0, with the search for lower states, in our DFT code, 9 runs (145 atoms): 61 to 97 s each on one H100.", "relaxations of the film with the guest taken out, in r²SCAN at the searches' cutoff, in our DFT code, 3 runs (144 atoms): 253 to 461 s each on 4 vCPUs (AMD EPYC 9755)."]}